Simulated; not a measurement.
{"formula": "Mg3Bi2", "space_group": "P-3m1", "property": "point defect", "of": {"defect": "Co on Mg's site", "site": ["Mg", "2d", "1/3", "2/3", 0.3711]}, "method": {"name": "HSE06 supercell at one k-point, with the atoms held where r²SCAN+rVV10 left them after a search in PBEsol, and corrected for its size", "program": "VASP 6.6.1, with our DFT code for the band gap and the permittivities, and pydefect 0.10.1 for the correction", "known_error": "Twelve levels of V to Ni in five semiconductors, none an oxide or halide, lay 0.2 eV too near the valence band on average and up to 0.75."}, "notes": ["Charges from +3 to −3 were calculated, in a supercell of 50 atoms whose images lie 10.9 Å apart. There, at one mean-value k-point, away from Γ, VASP relaxed 39 defect structures with PBEsol, and then, with r²SCAN+rVV10, the best at each charge that the defect held. A relaxation stops, often at its first step in the second functional, once it is predicted to gain under 4 meV more in the first or 8 meV in the second, and that gain is counted. One that runs out of steps may have up to 50 meV left. The size correction (after Kumagai and Oba) uses a static permittivity of 27 to 31 by axis, from our DFT code's perturbation theory with r²SCAN. That functional gives this crystal a direct gap of only 0.47 eV, so the permittivity is a rough one, from a coarse k-mesh that avoids the points of high symmetry. Of two sites it is on the one that is lowest at a charge of +1, by 0.88 eV in PBEsol. Its other charges were started only there, and on another site its levels may differ.", "Where Co has a partly filled d or f shell, its levels are less sure, since its structures and spins come from semilocal functionals, and a hybrid too can misplace such a shell.", "Only the nearest neighbours are listed, so longer bonds may be left out.", "The remaining notes are on the crystal's structure and ground state.", "Without spin–orbit coupling, the gap in r²SCAN+rVV10 of a compound of Pb, Bi or Po can be far wider than the real one, as it is in PbTe and Bi₂Te₃.", "With spin–orbit coupling a gap in r²SCAN+rVV10 is usually too narrow, so it needn't be nearer the real one than the gap without."], "values": {"host_band_gap_eV": 0.24, "stable_charges": [0, -1], "transition_levels": [{"charges": "0/-1", "above_valence_band_eV": 0.09, "below_conduction_band_eV": 0.15}]}, "structure": {"cell": {"a": 4.647, "c": 7.373}, "sites": [["Mg", "1a", 0, 0, 0], ["Mg", "2d", "1/3", "2/3", 0.3711], ["Bi", "2d", "1/3", "2/3", 0.7773]], "relaxed_in": "r²SCAN+rVV10", "starting_structure": "a calculated one from the Materials Project"}, "ground_state": {"method": "r²SCAN+rVV10", "program": "our DFT code", "energy_above_hull_meV_per_atom": 0, "magnetic_order": "none"}, "notes_on_the_results": {"notes": ["VASP then ran HSE06 on two of the defect's structures and on the perfect cell, with the atoms held. Those are the states that were stable in r²SCAN or might become so, with any other spin that lay lowest in PBEsol but that neither of the two could hold, and the hybrid hasn't tested any other charge. The valence-band top is the perfect cell's highest level, moved by r²SCAN's step from its k-point to the true top, and the gap of 0.2 eV is HSE06's by our DFT code. Spin–orbit coupling is left out, and may narrow that gap by up to about 1 eV.", "As the Fermi level rises through the gap, the defect's charge goes from 0 to −1. (0/−1) lies 0.09 eV above the valence-band top and 0.15 eV below the conduction-band bottom. No positive state was found to be stable in the gap.", "Counting from the valence-band top, the study from r²SCAN+rVV10's energies, in the same gap, has (0/−1) at 0.21 eV.", "At a charge of 0, with three unpaired electrons and 80% of the atoms' spin on one Co, it has 4 Bi at 2.75 to 2.85 Å and 3 Mg at 2.89 to 2.92 Å, where Mg had 4 Bi at 2.90 to 2.99 Å and 3 Mg at 3.29 Å, and lies 0.5 Å off the site. At a charge of −1, with two unpaired electrons and 96% of the atoms' spin on one Co, it has 4 Bi at 2.69 to 2.93 Å and 3 Mg at 2.78 to 2.83 Å, where Mg had 4 Bi at 2.90 to 2.99 Å and 3 Mg at 3.29 Å, and lies 0.6 Å off the site.", "The remaining notes are on the crystal's structure and ground state.", "Spin–orbit coupling takes the ground state's density of states at the Fermi level from 0.00 to 0.03 per eV per atom."]}, "run_times": {"this_property": ["Our DFT code, r²SCAN single point, 2 runs (5 atoms): 4 s (75 k-points) and 11 s (320 k-points) on 4 vCPUs (Intel Xeon).", "Our DFT code, r²SCAN single point with band energies, 4 runs (5 atoms, 240 k-points): from 4 s (bands at 4 k-points) to 10 s (bands at 118 k-points) on 4 vCPUs, summing to 24 s.", "Our DFT code, HSE06 single point with band energies, 4 runs (5 atoms, 144 k-points): from 16 s (bands at 2 k-points) to 49 s (bands at 4 k-points) on 16 vCPUs, summing to 2.3 min.", "Our DFT code, r²SCAN single point with band energies (5 atoms, 196 k-points, bands at 4 k-points): 6 s on 4 vCPUs (Intel Xeon).", "Our DFT code, r²SCAN DFPT permittivity and Born charges with their ground state (5 atoms, 75 k-points): 2.3 min on 4 vCPUs (Intel Xeon).", "Our DFT code, r²SCAN DFPT Γ-point phonons with their ground state (5 atoms, 75 k-points): 4.1 min on 4 vCPUs (Intel Xeon).", "pydefect, finite-size charge corrections, 45 runs: 2 to 3 s each on 4 vCPUs (AMD EPYC), summing to 2.0 min.", "Its runs, timed or not, include those on the perfect crystal, and the semilocal search for the defect's structures."]}}